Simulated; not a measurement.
{"material": "amorphous SiO₂/largely crystalline HfO₂ with an oxide layer of 75% Sc and 25% Ta", "family": "dipole layers between amorphous silica and largely crystalline hafnia", "design": {"dopant": "Ta", "codopant": "Sc", "share": 75}, "added_cations_1e14_per_cm2": {"Sc": 5.44, "Ta": 1.81}, "method": "Learned potentials made this structure. NEP89 quenched the two films, and PET-MAD relaxed them, and then, with every mass set to 25 u, melted the middle of the stack at 5000 K, held it at 3200 K for 4.5 ps, cooled it to 1400 K in 9 ps and then to 100 K, and relaxed it. r²SCAN at 500 eV (PAW, Γ point, dipole correction) then relaxed it for up to 12 steps, towards 0.12 eV/Å. Atoms tagged 0 stayed where the potentials put them, and those tagged 2 moved as one body. The undoped stacks' and crystalline oxides' values were calculated beforehand in the DFT code, with the same PAW files. A threshold shift is the vacuum step of a blank, which is the same stack with a layer of HfO₂, less this stack's.", "check_against_measurements": "This method missed its check: for six elements, differences between mean shifts were 0.32 V off, where 0.25 was allowed and predicting no change gives 0.44. That supports a large change's direction, and not its size. The other quantities are unchecked. Measured with Sc alone, in other stacks: −0.05 V for a whole film of its oxide, with fixed charge taken out (Adachi et al., ECS Transactions 11(4), 157, 2007).", "limits": "There is no silicon channel, gate metal or fixed charge, and the layer was put at the interface by hand. The potentials have no explicit long-range electrostatics. PET-MAD's energies favour large dipoles more than r²SCAN's do, so it probably exaggerates differences between layers. The slab's free faces can set its gap. The melt's height is fixed by an assumed volume for each oxide, which the added thickness mostly repeats.", "note": "This is one small glass. Its step scatters from glass to glass by 0.6 to 1.2 V, depending on the layer, so only the mean of many is a prediction. A state's shares are as the DFT code divides it among the atoms, and another division would give other shares.", "zero_of_the_shifts": "The blank only adds HfO₂ to HfO₂, which should shift nothing, yet its vacuum step lies 0.26 ± 0.05 V from that of the stack with no layer, for an unknown cause. So the zero of these shifts is unsure by about that much, and those from the blank were mostly more negative than the measured ones. This layer's mean shift is negative from the blank and positive from the stack with no layer, so the calculation doesn't show which way it moves a threshold.", "threshold_shift_of_all_cells_V": {"mean": -0.131, "standard_error": 0.081, "cells": 126, "mean_from_the_stack_with_no_layer": 0.129}, "r2SCAN": {"vacuum_step_hafnia_less_silica_eV": -1.151, "slab_gap_eV": 4.137, "highest_filled_state_shares": {"O": 0.92, "Si": 0.0, "Hf": 0.04, "Sc": 0.04, "Ta": 0.0}, "lowest_empty_state_shares": {"O": 0.3, "Si": 0.0, "Hf": 0.07, "Sc": 0.11, "Ta": 0.51}, "threshold_shift_V": -0.419, "largest_force_left_eV_per_angstrom": 0.201, "dopants": {"Sc": {"effective_coordination_number": 4.83, "oxygen_bond_angstrom": 2.081, "share_of_its_oxygens_on_Si": 0.32, "share_of_its_oxygens_on_Hf": 0.5}, "Ta": {"effective_coordination_number": 5.14, "oxygen_bond_angstrom": 1.947, "share_of_its_oxygens_on_Si": 0.09, "share_of_its_oxygens_on_Hf": 0.55}}, "Si_O_Si_bridges": 45, "oxygens_on_one_Si": 6, "O_O_bonds": 0}, "structure_from_the_learned_potentials": {"cell_angstrom": [10.5, 10.5, 29.0], "elements": "O Si Si O O Si Si O O Si O O O O O O Si Si O O O O O Si O O O O O Si O O Si Si Si O O O O O Si O Si O O Si O Si O O O O O O Si Si Si O Si O Si O O O O O Si Si Si O O O O O O O Hf O O Hf Hf O Hf O Hf O O Hf O O O Hf O O Hf O Hf O O Hf O O O O Hf O O O Hf Hf O O O Hf O Hf O Hf O O O Hf O Hf O Hf O O O Hf O O Hf O O Hf O Hf O O O Hf O O O O O O O Sc O Sc Sc Ta O O O Sc O Sc O Ta O O Sc O", "tags": "0111011010010010000011001111000001011000110100110100011000110100110110001221211212112121121222211112112222122112222121112112211212111221221121221111111111111111111111", "positions_angstrom": [[3.617, 1.126, 7.408], [0.412, 4.083, 12.055], [0.33, 1.736, 11.642], [7.909, 0.986, 10.164], [2.63, 7.328, 5.581], [6.789, 4.79, 10.818], [3.987, 1.162, 11.148], [6.095, 4.151, 5.818], [8.229, 7.672, 13.449], [1.507, 3.139, 6.204], [9.418, 0.23, 6.035], [2.071, 8.344, 10.052], [2.141, 4.634, 5.965], [0.182, 6.115, 6.027], [6.057, 3.398, 10.298], [10.441, 2.784, 5.872], [6.279, 2.517, 6.009], [1.749, 6.162, 6.357], [7.219, 9.412, 6.887], [8.988, 1.961, 7.958], [3.166, 10.374, 11.643], [9.532, 5.812, 14.986], [2.459, 2.173, 5.307], [8.832, 9.543, 6.988], [6.879, 4.674, 12.423], [4.364, 8.113, 11.222], [8.687, 7.234, 10.899], [1.842, 8.578, 12.629], [9.32, 8.074, 6.592], [2.61, 7.685, 8.677], [4.846, 8.746, 6.348], [6.202, 2.205, 7.608], [6.778, 5.261, 6.809], [8.466, 8.39, 12.019], [9.443, 6.507, 6.963], [10.473, 1.182, 10.166], [9.737, 2.914, 12.144], [1.699, 2.822, 7.799], [9.465, 6.393, 8.595], [7.808, 2.2, 5.557], [0.53, 9.493, 13.053], [6.009, 6.185, 10.525], [3.26, 8.761, 6.125], [9.84, 9.23, 11.982], [5.09, 1.649, 5.292], [9.194, 1.832, 6.333], [3.062, 1.627, 9.894], [2.882, 8.817, 11.398], [9.324, 9.931, 8.486], [8.284, 4.755, 10.225], [3.969, 6.852, 8.991], [2.619, 8.9, 7.602], [6.53, 4.688, 8.309], [0.744, 0.635, 12.761], [6.895, 0.476, 11.33], [3.077, 2.262, 8.435], [6.088, 8.315, 7.254], [6.265, 6.781, 6.764], [9.333, 5.967, 10.161], [1.009, 4.436, 13.547], [3.602, 1.123, 5.777], [5.422, 0.61, 10.632], [8.343, 5.433, 6.464], [1.749, 6.509, 7.965], [7.251, 9.399, 11.624], [0.065, 9.102, 14.529], [5.746, 3.326, 8.686], [9.181, 0.9, 9.202], [5.145, 7.407, 9.959], [5.972, 8.356, 8.887], [3.092, 10.142, 5.274], [4.138, 3.494, 8.535], [6.574, 7.833, 18.064], [0.184, 7.895, 21.702], [0.233, 9.646, 23.657], [6.465, 4.801, 17.828], [1.599, 9.645, 22.182], [8.12, 9.523, 16.284], [4.045, 9.718, 19.862], [6.848, 2.638, 22.2], [0.072, 7.837, 19.512], [5.436, 0.893, 21.712], [7.941, 9.667, 18.225], [3.875, 2.575, 19.58], [9.439, 4.389, 23.292], [8.979, 4.28, 18.57], [8.292, 9.642, 23.722], [0.155, 4.59, 19.658], [1.534, 4.469, 18.21], [7.959, 4.388, 21.914], [3.791, 0.838, 17.641], [6.848, 6.139, 22.2], [3.034, 9.643, 23.716], [8.293, 6.142, 23.722], [1.598, 2.644, 22.179], [6.637, 9.525, 20.103], [5.216, 7.946, 19.655], [1.988, 3.149, 15.824], [3.957, 4.086, 17.645], [6.851, 9.64, 22.196], [1.373, 9.652, 20.038], [4.13, 6.104, 19.41], [5.478, 2.638, 23.673], [5.432, 4.388, 21.714], [1.598, 6.145, 22.182], [2.714, 7.895, 21.898], [9.185, 7.606, 17.836], [7.962, 7.89, 21.909], [9.438, 7.891, 23.292], [5.274, 4.051, 16.005], [6.604, 6.17, 20.082], [5.433, 7.884, 21.713], [8.292, 2.638, 23.726], [9.44, 0.892, 23.291], [5.478, 6.136, 23.673], [2.658, 9.691, 18.414], [0.182, 4.393, 21.701], [5.241, 0.967, 19.573], [8.891, 1.158, 18.389], [9.41, 9.52, 19.661], [0.235, 2.644, 23.658], [2.458, 2.642, 17.989], [6.451, 2.639, 19.993], [4.181, 4.392, 23.294], [5.477, 9.64, 23.663], [2.781, 6.207, 17.758], [1.384, 6.214, 20.046], [2.716, 0.892, 21.896], [6.916, 1.402, 12.645], [4.181, 7.891, 23.294], [1.568, 7.949, 18.069], [9.363, 6.25, 19.998], [10.498, 0.774, 19.565], [2.712, 4.397, 21.898], [0.234, 6.142, 23.659], [5.207, 4.296, 19.43], [0.187, 0.898, 21.7], [4.182, 0.891, 23.293], [9.753, 3.371, 16.218], [0.971, 2.633, 19.909], [7.965, 0.891, 21.906], [7.944, 6.09, 18.558], [3.035, 2.643, 23.709], [3.035, 6.145, 23.714], [6.237, 0.202, 17.999], [6.332, 2.428, 16.835], [5.119, 9.292, 15.52], [1.497, 5.928, 16.184], [4.345, 6.229, 16.272], [3.021, 3.073, 13.963], [4.616, 2.189, 15.025], [9.117, 8.089, 15.408], [7.728, 5.681, 14.09], [5.511, 7.73, 16.379], [6.98, 6.871, 15.579], [1.332, 0.8, 18.054], [4.139, 2.252, 12.338], [5.321, 0.747, 16.257], [1.518, 2.931, 11.589], [5.943, 2.992, 13.257], [4.338, 4.424, 14.15], [0.477, 4.559, 15.458], [6.934, 4.037, 14.873], [0.103, 5.342, 11.064], [8.21, 2.824, 17.388], [4.048, 8.183, 17.839]]}, "structure_after_r2SCAN": {"cell_angstrom": [10.5, 10.5, 29.0], "elements": "O Si Si O O Si Si O O Si O O O O O O Si Si O O O O O Si O O O O O Si O O Si Si Si O O O O O Si O Si O O Si O Si O O O O O O Si Si Si O Si O Si O O O O O Si Si Si O O O O O O O Hf O O Hf Hf O Hf O Hf O O Hf O O O Hf O O Hf O Hf O O Hf O O O O Hf O O O Hf Hf O O O Hf O Hf O Hf O O O Hf O Hf O Hf O O O Hf O O Hf O O Hf O Hf O O O Hf O O O O O O O Sc O Sc Sc Ta O O O Sc O Sc O Ta O O Sc O", "tags": "0111011010010010000011001111000001011000110100110100011000110100110110001221211212112121121222211112112222122112222121112112211212111221221121221111111111111111111111", "positions_angstrom": [[3.617, 1.126, 7.408], [0.297, 4.096, 11.981], [0.314, 1.734, 11.586], [7.927, 0.988, 10.178], [2.63, 7.328, 5.581], [6.775, 4.792, 10.826], [3.97, 1.109, 11.045], [6.095, 4.151, 5.818], [8.19, 7.588, 13.343], [1.507, 3.139, 6.204], [9.418, 0.23, 6.035], [2.066, 8.345, 10.049], [2.141, 4.634, 5.965], [0.182, 6.115, 6.027], [6.057, 3.398, 10.298], [10.441, 2.784, 5.872], [6.279, 2.517, 6.009], [1.749, 6.162, 6.357], [7.219, 9.412, 6.887], [8.988, 1.961, 7.958], [3.198, 10.345, 11.65], [9.312, 5.855, 15.106], [2.459, 2.173, 5.307], [8.832, 9.543, 6.988], [6.852, 4.637, 12.429], [4.344, 8.082, 11.233], [8.678, 7.268, 10.822], [1.788, 8.588, 12.607], [9.32, 8.074, 6.592], [2.61, 7.685, 8.677], [4.846, 8.746, 6.348], [6.202, 2.205, 7.608], [6.778, 5.261, 6.809], [8.421, 8.384, 11.96], [9.443, 6.507, 6.963], [10.508, 1.171, 10.109], [9.673, 2.884, 11.997], [1.699, 2.822, 7.799], [9.465, 6.393, 8.595], [7.808, 2.2, 5.557], [0.489, 9.518, 13.028], [6.0, 6.183, 10.532], [3.26, 8.761, 6.125], [9.769, 9.269, 11.984], [5.09, 1.649, 5.292], [9.194, 1.832, 6.333], [2.976, 1.557, 9.849], [2.866, 8.797, 11.406], [9.324, 9.931, 8.486], [8.266, 4.766, 10.24], [3.969, 6.852, 8.991], [2.619, 8.9, 7.602], [6.53, 4.688, 8.309], [0.746, 0.65, 12.706], [6.849, 0.446, 11.269], [3.077, 2.262, 8.435], [6.088, 8.315, 7.254], [6.265, 6.781, 6.764], [9.31, 5.977, 10.132], [0.77, 4.509, 13.462], [3.602, 1.123, 5.777], [5.404, 0.587, 10.498], [8.343, 5.433, 6.464], [1.749, 6.509, 7.965], [7.189, 9.366, 11.557], [0.041, 9.17, 14.514], [5.746, 3.326, 8.686], [9.182, 0.894, 9.193], [5.141, 7.409, 9.962], [5.972, 8.356, 8.887], [3.092, 10.142, 5.274], [4.138, 3.494, 8.535], [6.191, 7.961, 17.656], [-0.253, 8.031, 21.206], [-0.204, 9.782, 23.161], [5.982, 4.931, 17.441], [1.162, 9.78, 21.686], [7.823, 9.623, 15.815], [3.639, 9.89, 19.327], [6.411, 2.774, 21.705], [-0.332, 7.959, 19.042], [5.0, 1.028, 21.216], [7.559, 9.792, 17.732], [3.49, 2.666, 19.09], [9.002, 4.525, 22.797], [8.5, 4.388, 18.014], [7.855, 9.778, 23.226], [-0.334, 4.695, 19.136], [0.781, 4.471, 17.444], [7.522, 4.524, 21.418], [3.285, 0.948, 17.108], [6.411, 6.275, 21.704], [2.598, 9.778, 23.221], [7.856, 6.278, 23.226], [1.162, 2.78, 21.684], [6.235, 9.729, 19.63], [4.795, 8.151, 19.18], [1.842, 3.142, 15.487], [3.404, 4.37, 17.332], [6.414, 9.776, 21.7], [0.946, 9.793, 19.559], [3.757, 6.334, 19.013], [5.041, 2.774, 23.177], [4.995, 4.523, 21.218], [1.161, 6.28, 21.686], [2.277, 8.031, 21.402], [8.806, 7.768, 17.403], [7.525, 8.026, 21.413], [9.001, 8.027, 22.796], [4.843, 4.143, 15.766], [6.224, 6.283, 19.612], [4.996, 8.019, 21.218], [7.855, 2.774, 23.23], [9.003, 1.027, 22.795], [5.042, 6.272, 23.177], [2.212, 9.83, 17.932], [-0.255, 4.529, 21.205], [4.938, 1.159, 18.996], [8.391, 1.295, 17.922], [9.008, 9.65, 19.189], [-0.202, 2.78, 23.162], [2.04, 2.703, 17.568], [6.063, 2.798, 19.581], [3.744, 4.528, 22.799], [5.04, 9.776, 23.167], [2.479, 6.421, 17.253], [0.964, 6.244, 19.485], [2.279, 1.028, 21.4], [6.79, 1.341, 12.6], [3.744, 8.027, 22.799], [1.153, 8.088, 17.616], [8.94, 6.354, 19.477], [10.025, 0.917, 19.082], [2.275, 4.532, 21.402], [-0.203, 6.278, 23.163], [4.767, 4.462, 19.035], [-0.25, 1.034, 21.204], [3.745, 1.027, 22.797], [9.432, 3.258, 15.731], [0.592, 2.784, 19.417], [7.528, 1.026, 21.41], [7.496, 6.218, 18.052], [2.598, 2.779, 23.213], [2.598, 6.281, 23.218], [5.744, 0.077, 17.442], [5.609, 2.463, 16.882], [4.809, 9.337, 14.955], [1.408, 6.096, 15.664], [4.108, 6.323, 15.837], [2.812, 3.194, 13.577], [4.417, 2.294, 14.656], [8.993, 8.151, 15.25], [7.606, 5.635, 14.108], [5.2, 7.85, 15.937], [6.748, 6.876, 15.409], [0.855, 0.92, 17.591], [4.09, 2.295, 12.122], [4.83, 0.757, 15.82], [1.487, 2.968, 11.604], [5.796, 2.956, 13.131], [4.176, 4.513, 13.82], [0.275, 4.547, 15.418], [6.726, 3.943, 14.956], [0.096, 5.344, 10.965], [7.701, 2.978, 16.801], [3.644, 8.316, 17.29]]}, "run_times": ["melt and quench of 2 cells with the learned potential PET-MAD, 64 runs (166 atoms): 2,144 to 5,477 s each on 4 vCPUs (AMD EPYC, Intel Xeon).", "r²SCAN relaxation, 127 runs (166 atoms): 121 to 1,001 s each on 16 vCPUs (AMD EPYC, Intel Xeon).", "HSE06 single point, 4 runs (166 atoms): 422 to 528 s each on 16 vCPUs (AMD EPYC)."]}